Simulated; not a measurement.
{"formula": "FrTi2Br7", "space_group": "P2_1/m", "property": "electric field gradients and quadrupole couplings", "method": {"name": "r²SCAN+U+rVV10 (U = 1.4 eV on Ti)", "program": "dft", "known_error": "In our tests on 74 crystals, none a known magnet or with a U, 83 quadrupole couplings lay typically 10% from the measured ones, but small ones can be far off, and in four salts with nearly degenerate d orbitals Fe's Mössbauer splittings were mostly 1.6 to 3 times too large."}, "notes": ["The gradients are for atoms at rest. Vzz is the tensor's principal value of largest size. A coupling is the size of eQVzz/h, for the isotope's tabulated quadrupole moment Q (Stone, IAEA, INDC(NDS)-0833, 2021). A site's number counts its element's sites in the structure's order.", "We haven't compared a gradient at Fr with measurement, so the known error doesn't cover it.", "The gradients are those of the magnetic state, whose order, uneven filling of the orbitals or slight distortion can give a site a gradient or an asymmetry that the structure's symmetry forbids. Where it makes a site's atoms differ, the largest is given. An NQR line leaves out the hyperfine field of that order, which would split it.", "The values leave out spin–orbit coupling.", "The remaining notes are on the crystal's structure and ground state.", "Nearly all the compounds of Fr from which the hull is built are copies of like elements' compounds, so a missing competing phase is likelier than usual.", "In our tests on five chlorides and bromides, the gap in r²SCAN with a U was up to 1.5 eV too narrow.", "r²SCAN+U+rVV10 can choose the wrong magnetic order, or give one to a crystal that really has none.", "A U can give moments to a compound with one d electron that really has none, as it does the metal SrVO₃, and VO₂, whose ions really pair."], "caution": "The crystal's structure or ground state is in some doubt; see the notes after the results.", "structure": {"cell": {"a": 6.657, "b": 12.357, "c": 7.635, "beta": 91.17}, "sites": [["Fr", "2e", 0.0675, 0.25, 0.3653], ["Ti", "4f", 0.4058, 0.1114, 0.8578], ["Br", "2e", 0.1023, 0.25, 0.8671], ["Br", "2e", 0.5574, 0.25, 0.0958], ["Br", "2e", 0.5651, 0.25, 0.6361], ["Br", "4f", 0.2512, 0.0025, 0.6267], ["Br", "4f", 0.2618, 0.5017, 0.1143]], "relaxed_in": "r²SCAN+U+rVV10 (U = 1.4 eV on Ti)", "starting_structure": "a guess, made by putting other elements into another crystal's structure, with its cell estimated from like compounds, by learned potentials and a fit to DFT's volumes"}, "values": {"sites": {"Fr": {"Vzz_1e21_V_per_m2": 2.65, "asymmetry": 0.68}, "Ti": {"Vzz_1e21_V_per_m2": 6.32, "asymmetry": 0.02, "isotope": "49Ti", "quadrupole_coupling_size_MHz": 37.7, "highest_NQR_line_MHz": 8.08}, "Br1": {"Vzz_1e21_V_per_m2": -15.4, "asymmetry": 0.26, "Vzz_axis": "along c", "isotope": "79Br", "quadrupole_coupling_size_MHz": 115, "highest_NQR_line_MHz": 58.1}, "Br2": {"Vzz_1e21_V_per_m2": -17.5, "asymmetry": 0.38, "Vzz_axis": "at 90° to its shortest bond (to Ti)", "isotope": "79Br", "quadrupole_coupling_size_MHz": 131, "highest_NQR_line_MHz": 67.0}, "Br3": {"Vzz_1e21_V_per_m2": -16.9, "asymmetry": 0.33, "Vzz_axis": "at 88° to its shortest bond (to Ti)", "isotope": "79Br", "quadrupole_coupling_size_MHz": 126, "highest_NQR_line_MHz": 64.2}, "Br4": {"Vzz_1e21_V_per_m2": 14.7, "asymmetry": 0.2, "Vzz_axis": "towards a neighbouring Ti", "isotope": "79Br", "quadrupole_coupling_size_MHz": 110, "highest_NQR_line_MHz": 55.3}, "Br5": {"Vzz_1e21_V_per_m2": -14.3, "asymmetry": 0.23, "Vzz_axis": "at 87° to its shortest bond (to Ti)", "isotope": "79Br", "quadrupole_coupling_size_MHz": 107, "highest_NQR_line_MHz": 53.8}}}, "ground_state": {"method": "r²SCAN+U+rVV10", "program": "dft", "energy_above_hull_meV_per_atom": 0, "magnetic_order": "antiferromagnetic"}, "notes_on_the_results": {"notes": ["By Löwdin's projections, Br1's p orbital along the axis of Vzz holds 1.92 electrons, and the two across it 1.77 each on average; Br2's p orbital along the axis of Vzz holds 1.92 electrons, and the two across it 1.77 each on average; Br3's p orbital along the axis of Vzz holds 1.92 electrons, and the two across it 1.77 each on average. These counts move charge from anions to cations, so they compare only between sites with like neighbours, and to about 0.03 electron. In our tests an imbalance of under 0.2 electron followed the gradient poorly.", "The remaining notes are on the crystal's structure and ground state.", "The electrons with a U may settle in several states, and this is the lowest that a search found in this cell."]}, "run_times": {"this_property": ["r²SCAN+U+rVV10 single point with electric field gradients (20 atoms, 72 k-points, spin-polarised): 2.1 min on 16 vCPUs (Intel Xeon).", "r²SCAN+U+rVV10 single point (20 atoms, 72 k-points, spin-polarised): 2.4 min on 16 vCPUs (Intel Xeon).", "Together these used 72 vCPU-minutes."]}}